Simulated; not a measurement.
{"formula": "Mn2Pd3O8", "space_group": "C2/m", "property": "lattice thermal conductivity", "of": {"temperature_K": 300}, "method": {"name": "the phonons' Boltzmann equation with three-phonon, four-phonon and isotope scattering but none by spins, and wave-like tunnelling between branches, on forces from r²SCAN+U", "program": "The DFT code, phono3py 4.13 and FourPhonon 1.3, with our own scripts for the force constants", "known_error": "In our test of r²SCAN near 300 K on 44 crystals that are bonded in three dimensions, it lay typically 13% above single crystals' measured values and 50% above polycrystals', and one in ten was off by a factor of 2. None of those was a metal or a magnet, or held hydrogen."}, "notes": ["The conductivity is a mean over directions, for the perfect lattice as it is at 0 K, whether or not that survives to this temperature.", "The force constants were fitted to the forces in 108 randomly displaced supercells, with Born charges found by perturbation theory with PBEsol+U, on the crystal as relaxed in that, with a U of 3.9 eV on Mn.", "The forces are those of the antiferromagnetic state that was calculated, at 0 K. Heat that the spins carry is left out, and so is their scattering of phonons. That scattering would lower the lattice's part, above all where the spins are disordered. In our test at 300 K, MnF₂, MnO and MnTe, and NiO and Fe₂O₃ with a U, came out at 0.7 to 1.4 times their measured conductivities, but Cr₂O₃ at 3.4 times.", "The strongest bonds set the cubic forces' share, which says little of a loosely held atom.", "The carriers' medians are weighted by the heat that each mode carries, and that of the free path needn't be the product of the other two. These medians follow whichever modes still carry the heat, so more scattering can raise them.", "The carriers' speed along a direction is only its part that way, and the figures that name no direction are of the mean.", "Branches are counted from the lowest at each wavevector.", "The phonons' mesh has 630 wavevectors, and a listed mode's share of the heat is that of all its equivalent wavevectors together. The modes nearest Γ also stand for the longer waves that the mesh misses, so their shares, and those of the lowest frequencies, depend on the mesh.", "Tunnelling between branches is in the conductivity, and is left out of the shares of the heat and of the medians.", "The crystal is taken as perfectly ordered, and any mixing of its elements on one kind of site, as in a solid solution, would usually lower the conductivity, and greatly if their masses differ widely.", "An element's sites are numbered in the order in which the structure lists them.", "The heat capacity and the diffusivity too are the vibrations' alone.", "Wavevectors q are in the reciprocal axes of the conventional cell.", "The remaining notes are on the crystal's structure and ground state.", "In our tests on oxides of divalent Mn or Ni, the gap in r²SCAN with a U was mostly too narrow, by up to 1.8 eV.", "r²SCAN+U can choose the wrong magnetic order, or give one to a crystal that really has none."], "values": {"conductivity_W_per_m_K": 17, "conductivity_by_axis_W_per_m_K": {"a": 10, "b": 19, "c": 21}, "principal_conductivities_W_per_m_K": [9.9, 19, 21], "isotopically_pure_conductivity_W_per_m_K": 17, "conductivity_in_100_nm_grains_W_per_m_K": 8.7, "conductivity_by_axis_within_one_100_nm_grain_W_per_m_K": {"a": 4.9, "b": 10, "c": 11}, "frequency_below_which_heat_is_carried_in_100_nm_grains_cm-1": {"50%": 84, "90%": 196}, "percent_of_heat_by_the_lowest_three_branches_in_100_nm_grains": 73, "lattice_thermal_diffusivity_mm2_per_s": 6.3, "isochoric_heat_capacity_MJ_per_m3_K": 2.67, "heat_carriers": {"median_free_path_nm": 89, "median_speed_km_per_s": 3.3, "median_lifetime_ps": 23, "percent_of_heat_capacity_that_carries_half_the_heat": 0.94}, "heat_carriers_along_the_best_direction": {"median_speed_km_per_s": 2.7, "median_lifetime_ps": 23, "percent_of_heat_capacity_that_carries_half_the_heat": 0.51}, "heat_carriers_along_the_worst_direction": {"median_speed_km_per_s": 2.8, "median_lifetime_ps": 32, "percent_of_heat_capacity_that_carries_half_the_heat": 0.25}, "frequency_below_which_heat_is_carried_cm-1": {"50%": 63, "90%": 149}, "percent_of_heat_by_frequency_cm-1": {"0 to 40": 23, "40 to 60": 26, "60 to 80": 16, "80 to 100": 13, "100 to 120": 7, "120 to 140": 3, "140 to 160": 3, "160 to 180": 2, "180 to 200": 2, "over 200": 5}, "percent_of_heat_by_branch": {"1": 24, "2": 34, "3": 27, "4": 3, "5": 2, "6": 2, "7 to 39": 8}, "modes_that_carry_the_most_heat": [{"branch": 3, "at": "q = (0, 1/7, 0)", "equivalent_wavevectors": 2, "frequency_cm-1": 51, "speed_km_per_s": 6.3, "lifetime_ps": 77, "percent_of_heat": 3.4}, {"branch": 3, "at": "q = (0, 0, 1/9)", "equivalent_wavevectors": 2, "frequency_cm-1": 44, "speed_km_per_s": 6.1, "lifetime_ps": 92, "percent_of_heat": 3.3}, {"branch": 3, "at": "q = (1/5, 0, 0)", "equivalent_wavevectors": 2, "frequency_cm-1": 38, "speed_km_per_s": 5.5, "lifetime_ps": 80, "percent_of_heat": 2.1}, {"branch": 3, "at": "q = (1/5, 0, −1/9)", "equivalent_wavevectors": 2, "frequency_cm-1": 52, "speed_km_per_s": 6.0, "lifetime_ps": 62, "percent_of_heat": 2.1}, {"branch": 3, "at": "q = (0, 1/7, 1/9)", "equivalent_wavevectors": 4, "frequency_cm-1": 66, "speed_km_per_s": 6.0, "lifetime_ps": 33, "percent_of_heat": 2.0}, {"branch": 2, "at": "q = (0, 1/7, 1/9)", "equivalent_wavevectors": 4, "frequency_cm-1": 36, "speed_km_per_s": 3.4, "lifetime_ps": 99, "percent_of_heat": 1.9}, {"branch": 3, "at": "q = (1/5, 1/7, −1/9)", "equivalent_wavevectors": 4, "frequency_cm-1": 70, "speed_km_per_s": 5.9, "lifetime_ps": 32, "percent_of_heat": 1.8}, {"branch": 2, "at": "q = (1/5, 1/7, 0)", "equivalent_wavevectors": 4, "frequency_cm-1": 35, "speed_km_per_s": 3.6, "lifetime_ps": 80, "percent_of_heat": 1.8}], "heat_capacity_weighted_anharmonic_linewidth_percent_of_frequency": 1.1, "cubic_forces_at_classical_thermal_displacements_percent_of_harmonic": 15, "four_phonon_percent_of_heat_carrying_phonons_scattering": 4, "tunnelling_percent_of_conductivity": 2}, "structure": {"cell": {"a": 10.185, "b": 5.988, "c": 5.169, "beta": 104.13}, "sites": [["Mn", "4i", 0.2918, 0, 0.8887], ["Pd", "2a", 0, 0, 0], ["Pd", "4h", 0, 0.2523, 0.5], ["O", "4i", 0.1034, 0, 0.3825], ["O", "4i", 0.3948, 0, 0.6021], ["O", "8j", 0.1186, 0.2267, 0.8742]], "relaxed_in": "r²SCAN+U (U = 1.7 eV on Mn)", "starting_structure": "a calculated one from the Alexandria database"}, "ground_state": {"method": "r²SCAN+U", "program": "dft", "energy_above_hull_meV_per_atom": 116, "magnetic_order": "antiferromagnetic"}, "notes_on_the_results": {"notes": ["The direction of the lowest principal value lies 1° from the normal to b and c.", "The conductivity would be 4% higher without four-phonon scattering, and 3% lower in the relaxation-time approximation.", "Our own correction for the longest sound waves, which phono3py's mesh samples poorly, gives 14% of the conductivity.", "The grains' walls are taken to scatter every phonon. The conductivity in grains includes 0.27 W/(m K) of tunnelling, which was calculated again with the walls' scattering added to the modes' widths. The values by axis within one grain include tunnelling.", "By the fitted force constants, the lowest optical mode at Γ is 136 cm⁻¹, with 92% of its kinetic energy on Mn; and the lowest mode of the waves that double the cell, at the zone-boundary point q = (1, 0, 0), is 21 cm⁻¹, moving the atoms mostly along c, with 59% of its kinetic energy on Pd (39% on Pd2 and 20% on Pd1), 22% on O and 19% on Mn. Under 40 cm⁻¹ the fit can be off by tens of cm⁻¹, and can hide a weak instability. A mode can be low because its atoms are heavy, so these shares needn't show which atom is held most loosely.", "A separate calculation of its harmonic spectrum, by frozen waves, found no imaginary mode at its own wavevectors."]}, "run_times": {"this_property": ["Drawing of randomly displaced supercells: 2 s on 4 vCPUs (AMD EPYC).", "r²SCAN+U single point, 112 runs (spin-polarised): from 10 s (39 atoms, 12 k-points) to 73 s (65 atoms, 12 k-points) on 16 vCPUs, summing to 69 min.", "PBEsol+U single point (13 atoms, 72 k-points, spin-polarised): 21 s on 4 vCPUs (Intel Xeon).", "PBEsol+U single point (13 atoms, 297 k-points, spin-polarised): 17 s on 16 vCPUs (Intel Xeon).", "PBEsol+U relaxation (13 atoms, 72 k-points, spin-polarised, 6 steps): 18 s on 16 vCPUs (Intel Xeon).", "PBEsol+U single point with band energies, 3 runs (13 atoms, 297 k-points, spin-polarised): from 31 s (bands at 42 k-points) to 40 s (bands at 15 k-points) on 16 vCPUs (Intel Xeon), summing to 1.8 min.", "PBEsol+U DFPT permittivity and Born charges with their ground state (13 atoms, 144 k-points, further k-points of its own for the field's response, spin-polarised): 97 s on 16 vCPUs (Intel Xeon).", "phono3py and FourPhonon, phonon Boltzmann transport with three-phonon scattering and randomly sampled four-phonon processes, after a fit of force constants to given forces (13 atoms, 630 three-phonon q-points): 4.9 min on 16 vCPUs (AMD EPYC).", "Together these used 21 vCPU-hours."]}}